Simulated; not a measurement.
{"material": "amorphous La₀.₈Hf₀.₂O₀.₉₇N₀.₄₂ on 4H-SiC", "family": "amorphous insulators on GaN and silicon carbide", "design": {"channel": "4H-SiC", "host": "La", "guest": "Hf", "share": 0.2, "nitrogen": 0.3}, "what": "one cell of amorphous La₀.₈Hf₀.₂O₀.₉₇N₀.₄₂", "formula": "Hf8La32N16O40", "method": "Quenched from the melt with the learned potential PET-MAD, which also gave the vibrations, and relaxed with its cell in r²SCAN (our DFT code). The gap with vibrations is from one snapshot, so its difference from the gap at rest is noisy. A gap is at Γ. It passes over one filled level for every 20 anions, and up to as many empty ones that are spread over fewer than ten atoms. The optical permittivity is from r²SCAN in VASP.", "check_against_measurements": {"summary": "Barriers for holes were compared with 18 photoemission values from three groups, mostly of simple oxides on GaN. A change of insulator within one group's values was 0.63 eV off, against 1.03 eV for predicting no change, but among the metal oxides alone it was hardly better than predicting no change. Barriers for electrons failed the same check (1.6 eV off, no better than no change), and oxynitrides, the interface's own dipole and the other properties are unchecked.", "properties": {"barrier for holes": {"bar": "missed, with an error in a change of 0.63 eV, where 0.5 was allowed and predicting no change gives 1.03", "least_change_taken_as_resolved": "0.65 eV"}}, "failed": {"barrier for electrons": "an error in a change of 1.63 eV, against a bar of 0.50 and 1.60 for predicting no change"}}, "known_limit": "Against 12 measured cases on GaN and SiC, ten of this method's conduction edges were within about 0.8 eV, as often high as low. MgO's was about 3 eV too low, and that of an oxide of Al and Ti 1.5 eV too high. So a change in the barrier for electrons between insulators was no better than predicting none.", "caveats": ["By our own rule, a cell is partly crystallised if its cations' strongest Bragg peak is over half a perfect crystal's. Glassy ones have 0.15 to 0.4 of it, and some lie between.", "The hybrid's gaps of these glasses can miss those of real films by about 2 eV either way. Silica's is 9.9 eV against a measured 8.9 (Afanas'ev and Stesmans, 2000), and MgO's barriers on GaN are 2.3 eV for holes and 0.1 for electrons, against a measured 1.2 and 2.8 (Supardan and colleagues, 2019)."], "quench_ps": 13.8, "partly_crystallised": false, "density_g_cm3": 6.543, "optical_permittivity_zz": 4.918, "gap_ev": {"r2scan": 2.513, "hse06": 3.262, "dielectric_dependent_pbe0": 3.654, "dielectric_dependent_pbe0_with_vibrations": 3.421}, "cations": {"Hf": {"anions_around": 5.125, "median_bond_angstrom": 2.105}, "La": {"anions_around": 6.031, "median_bond_angstrom": 2.482}}, "largest_force_left_ev_angstrom": 0.042, "structure_from_learned_potential": {"lattice_angstrom": [[12.029, 0.0, 0.0], [0.0, 12.029, 0.0], [0.0, 0.0, 12.029]], "sites_fractional": [["O", 0.6502, 0.3231, 0.8761], ["N", 0.4359, 0.5507, 0.3118], ["Hf", 0.2684, 0.4655, 0.8781], ["Hf", 0.8327, 0.1567, 0.7041], ["O", 0.232, 0.7423, 0.2917], ["La", 0.4633, 0.6641, 0.8968], ["La", 0.5746, 0.9294, 0.9646], ["O", 0.0308, 0.6005, 0.7652], ["La", 0.6492, 0.9027, 0.691], ["La", 0.3532, 0.7885, 0.6571], ["O", 0.9968, 0.6511, 0.5191], ["La", 0.576, 0.8862, 0.4005], ["O", 0.5106, 0.9839, 0.5733], ["Hf", 0.6621, 0.4505, 0.753], ["La", 0.0721, 0.1643, 0.1541], ["O", 0.9036, 0.3859, 0.3271], ["La", 0.7671, 0.6773, 0.0126], ["O", 0.7464, 0.0383, 0.3358], ["N", 0.5064, 0.7557, 0.0696], ["O", 0.6192, 0.5531, 0.878], ["La", 0.1258, 0.7357, 0.8762], ["N", 0.9659, 0.0731, 0.7653], ["La", 0.3386, 0.8491, 0.1488], ["La", 0.0667, 0.213, 0.8589], ["La", 0.1143, 0.7787, 0.431], ["N", 0.9295, 0.0209, 0.1047], ["Hf", 0.2779, 0.2912, 0.6891], ["O", 0.5001, 0.812, 0.783], ["N", 0.6513, 0.7116, 0.3335], ["O", 0.4154, 0.0069, 0.0734], ["La", 0.5147, 0.1448, 0.1763], ["O", 0.7318, 0.8248, 0.8723], ["Hf", 0.3659, 0.6825, 0.3917], ["La", 0.1576, 0.5381, 0.6305], ["La", 0.4522, 0.4063, 0.4931], ["La", 0.7824, 0.2093, 0.9915], ["O", 0.9666, 0.2815, 0.038], ["La", 0.9516, 0.4558, 0.8585], ["N", 0.8124, 0.5005, 0.714], ["O", 0.9094, 0.2235, 0.5513], ["La", 0.8093, 0.3931, 0.5373], ["La", 0.5476, 0.4069, 0.0157], ["La", 0.5361, 0.2023, 0.7667], ["La", 0.7211, 0.417, 0.268], ["O", 0.2237, 0.1341, 0.7232], ["N", 0.4811, 0.0724, 0.3569], ["O", 0.7544, 0.5435, 0.4362], ["N", 0.1547, 0.3774, 0.7704], ["O", 0.1471, 0.4866, 0.0003], ["O", 0.6693, 0.2924, 0.1277], ["N", 0.6754, 0.048, 0.0791], ["N", 0.2565, 0.373, 0.5369], ["O", 0.9489, 0.7654, 0.9818], ["N", 0.1407, 0.3495, 0.2368], ["La", 0.3518, 0.0695, 0.4961], ["Hf", 0.6278, 0.6457, 0.504], ["O", 0.802, 0.8129, 0.1647], ["N", 0.7241, 0.7677, 0.5641], ["La", 0.8828, 0.6902, 0.6692], ["O", 0.7612, 0.047, 0.5836], ["N", 0.2829, 0.6099, 0.7896], ["N", 0.2268, 0.8802, 0.7857], ["O", 0.0624, 0.1362, 0.3601], ["La", 0.1063, 0.9685, 0.6737], ["La", 0.004, 0.4669, 0.1499], ["O", 0.2327, 0.9122, 0.5246], ["O", 0.1836, 0.8457, 0.037], ["O", 0.3817, 0.5125, 0.0029], ["O", 0.2532, 0.6641, 0.5194], ["O", 0.7291, 0.0782, 0.8179], ["O", 0.4769, 0.0472, 0.8458], ["O", 0.171, 0.1323, 0.9957], ["O", 0.4221, 0.3116, 0.1385], ["O", 0.6268, 0.3291, 0.4107], ["O", 0.8634, 0.5165, 0.0169], ["La", 0.2992, 0.4452, 0.175], ["La", 0.8878, 0.9373, 0.8924], ["O", 0.4478, 0.2254, 0.581], ["O", 0.583, 0.5048, 0.6095], ["N", 0.4797, 0.7313, 0.5093], ["La", 0.6245, 0.1509, 0.4809], ["O", 0.6417, 0.5459, 0.1358], ["La", 0.8459, 0.7039, 0.3528], ["La", 0.2955, 0.0212, 0.9047], ["La", 0.9092, 0.0498, 0.4388], ["Hf", 0.7866, 0.9783, 0.1792], ["N", 0.3906, 0.3467, 0.8054], ["O", 0.8798, 0.2783, 0.8152], ["O", 0.4464, 0.7946, 0.2939], ["O", 0.9846, 0.6497, 0.229], ["Hf", 0.5462, 0.6603, 0.2148], ["O", 0.6903, 0.2836, 0.6527], ["O", 0.9597, 0.8757, 0.3612], ["La", 0.0191, 0.8246, 0.1468], ["La", 0.0806, 0.3162, 0.412], ["O", 0.9867, 0.8343, 0.7536]]}, "structure_after_r2scan": {"lattice_angstrom": [[12.502, -0.823, -0.042], [-0.823, 11.915, -0.046], [-0.042, -0.046, 11.53]], "sites_fractional": [["O", 0.6457, 0.3115, 0.8619], ["N", 0.4685, 0.5419, 0.3482], ["Hf", 0.2454, 0.4884, 0.9089], ["Hf", 0.8209, 0.1675, 0.6837], ["O", 0.2483, 0.6381, 0.2872], ["La", 0.4735, 0.6275, 0.8717], ["La", 0.5503, 0.9162, 0.9673], ["O", 0.0345, 0.6024, 0.7586], ["La", 0.6514, 0.8796, 0.6768], ["La", 0.3558, 0.8134, 0.6673], ["O", 0.0129, 0.5875, 0.5092], ["La", 0.5715, 0.8952, 0.3888], ["O", 0.479, 0.9927, 0.6209], ["Hf", 0.6721, 0.4389, 0.7395], ["La", 0.0372, 0.1873, 0.1561], ["O", 0.9036, 0.4028, 0.3169], ["La", 0.762, 0.6646, 0.9897], ["O", 0.7831, 0.9991, 0.3333], ["N", 0.5144, 0.7385, 0.0537], ["O", 0.6262, 0.5382, 0.8695], ["La", 0.1248, 0.743, 0.8736], ["N", 0.946, 0.0748, 0.6989], ["La", 0.3246, 0.7564, 0.1199], ["La", 0.0553, 0.2067, 0.8508], ["La", 0.1266, 0.74, 0.4161], ["N", 0.8978, 0.0357, 0.0679], ["Hf", 0.289, 0.3069, 0.7092], ["O", 0.5024, 0.8082, 0.7939], ["N", 0.65, 0.7402, 0.3177], ["O", 0.4016, 0.9521, 0.0797], ["La", 0.5001, 0.1306, 0.1627], ["O", 0.735, 0.8188, 0.8537], ["Hf", 0.3809, 0.6625, 0.409], ["La", 0.1624, 0.5283, 0.6388], ["La", 0.4991, 0.3759, 0.4791], ["La", 0.7653, 0.2007, 0.9854], ["O", 0.9552, 0.3003, 0.0336], ["La", 0.9491, 0.461, 0.8792], ["N", 0.8203, 0.5086, 0.7206], ["O", 0.8792, 0.2395, 0.5252], ["La", 0.8322, 0.4302, 0.507], ["La", 0.5071, 0.3655, 0.9853], ["La", 0.5478, 0.1587, 0.7476], ["La", 0.7385, 0.4325, 0.2173], ["O", 0.213, 0.1512, 0.7535], ["N", 0.5131, 0.0925, 0.3698], ["O", 0.7567, 0.5685, 0.4046], ["N", 0.148, 0.38, 0.7958], ["O", 0.1168, 0.5447, 0.999], ["O", 0.6509, 0.2807, 0.1139], ["N", 0.6557, 0.0351, 0.099], ["N", 0.2432, 0.3679, 0.5504], ["O", 0.9496, 0.778, 0.9651], ["N", 0.1318, 0.3598, 0.2486], ["La", 0.3715, 0.0746, 0.4978], ["Hf", 0.6297, 0.6509, 0.486], ["O", 0.8122, 0.804, 0.148], ["N", 0.7438, 0.7666, 0.5555], ["La", 0.9089, 0.6901, 0.645], ["O", 0.7286, 0.0465, 0.5666], ["N", 0.2785, 0.6285, 0.8124], ["N", 0.2383, 0.9045, 0.7892], ["O", 0.0407, 0.1266, 0.3681], ["La", 0.1283, 0.976, 0.6592], ["La", 0.0289, 0.5075, 0.1807], ["O", 0.2437, 0.9113, 0.5126], ["O", 0.1817, 0.8496, 0.0511], ["O", 0.354, 0.5321, 0.0517], ["O", 0.2651, 0.6709, 0.5327], ["O", 0.7174, 0.0754, 0.8081], ["O", 0.4659, 0.14, 0.927], ["O", 0.1345, 0.1151, 0.0095], ["O", 0.409, 0.2924, 0.1529], ["O", 0.6572, 0.346, 0.3889], ["O", 0.8622, 0.523, 0.0596], ["La", 0.3123, 0.4304, 0.2214], ["La", 0.8871, 0.9389, 0.8635], ["O", 0.4215, 0.2385, 0.622], ["O", 0.597, 0.5063, 0.596], ["N", 0.5021, 0.7462, 0.5205], ["La", 0.6953, 0.1676, 0.4163], ["O", 0.6321, 0.5487, 0.1236], ["La", 0.8406, 0.7397, 0.3444], ["La", 0.2818, 0.0347, 0.9435], ["La", 0.9158, 0.0171, 0.4832], ["Hf", 0.7766, 0.9637, 0.1633], ["N", 0.3783, 0.4037, 0.8367], ["O", 0.881, 0.2734, 0.8095], ["O", 0.435, 0.777, 0.2881], ["O", 0.0122, 0.7093, 0.2499], ["Hf", 0.5484, 0.6541, 0.2065], ["O", 0.6817, 0.2868, 0.6296], ["O", 0.9839, 0.8434, 0.4725], ["La", 0.0164, 0.8642, 0.1228], ["La", 0.0751, 0.3087, 0.4316], ["O", 0.0044, 0.8419, 0.743]]}, "run_times": ["r²SCAN and HSE06 on the channel's crystal in our DFT code (8 atoms): 8 s on 16 vCPUs (Intel Xeon).", "melt, quench and vibrations of the glass with PET-MAD, 6 runs (96 atoms): 1,266 to 2,135 s each on 4 vCPUs (AMD EPYC).", "r²SCAN relaxation of the glass in our DFT code, 6 runs (96 atoms): 408 to 1,377 s each on 16 vCPUs (Intel Xeon).", "levels of the glass in our DFT code, once with HSE06 and twice with dielectric-dependent PBE0, 6 runs (96 atoms): 496 to 1,705 s each on 16 vCPUs (Intel Xeon).", "melt and quench of the insulator on the channel with PET-MAD, 10 runs (262 atoms): 794 to 2,759 s each on 16 vCPUs (AMD EPYC, Intel Xeon).", "r²SCAN relaxation of the stack in our DFT code, 10 runs (358 atoms): 247 to 1,007 s each on 16 vCPUs (Intel Xeon)."]}